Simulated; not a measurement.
{"formula": "Ta2Ru3Pt3", "space_group": "Pmmm", "property": "Bader charges", "method": {"name": "r²SCAN, with Bader's analysis of the density", "program": "our DFT code", "known_error": "In our tests on over 100 crystals, our DFT code's and VASP's mean charges of an element differed by 0.01 e in the median, and by about 0.3 e at most, in perchlorates, where our DFT code's match a calculation with all the electrons."}, "notes": ["Sites are numbered by element in the order of the structure's list, and are given only where an element's atoms differ by 0.05 e or more.", "A Bader charge is not an oxidation state: in a salt it's usually smaller, and in an alloy it also counts how the atoms share the space.", "Our own script averages the atoms' charges, and gives any maximum of the density on a bond between two like atoms of a non-metal or metalloid to those atoms.", "Electrons between the atoms, as in an electride, count as an atom's unless the density has a maximum there.", "The values leave out spin–orbit coupling."], "values": {"mean_charges_e": {"Ta": 1.64, "Ru": -0.25, "Pt": -0.85}, "charges_of_unlike_sites_e": {"Ru1": -0.32, "Ru2": -0.14, "Ru3": -0.28, "Pt1": -0.77, "Pt2": -0.88}, "mean_basin_volumes_Å3": {"Ta": 11.9, "Ru": 14.7, "Pt": 17.1}}, "structure": {"cell": {"a": 3.9, "b": 3.985, "c": 7.673}, "sites": [["Ta", "2q", 0, 0, 0.243], ["Ru", "1b", 0.5, 0, 0], ["Ru", "1d", 0.5, 0, 0.5], ["Ru", "1e", 0, 0.5, 0], ["Pt", "1g", 0, 0.5, 0.5], ["Pt", "2t", 0.5, 0.5, 0.2491]], "relaxed_in": "r²SCAN", "starting_structure": "a calculated one from the Alexandria database"}, "ground_state": {"method": "r²SCAN", "program": "our DFT code", "energy_above_hull_meV_per_atom": 0, "magnetic_order": "none"}, "run_times": {"this_property": ["Our DFT code, r²SCAN single point with Bader charges (8 atoms, 800 k-points): 38 s on 4 vCPUs (AMD EPYC)."]}}